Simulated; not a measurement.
{"formula": "YScS3", "space_group": "Pnma", "property": "effective masses", "method": {"name": "r²SCAN without spin–orbit coupling or phonons, as the bare bands' conductivity masses, averaged over each edge's carriers at 300 K", "program": "The DFT code and BoltzTraP2 26.3.1"}, "notes": ["A carrier's mass is the harmonic mean over directions.", "The distance to the next band is the least at one k-point, among the states within 0.1 eV of the edge."], "caution": "Some of these results are doubtful; see the notes after them.", "values": {"electron_mass_mₑ": 0.47, "electron_masses_by_direction_mₑ": {"along b": 0.37, "along c": 0.53, "along a": 0.57}, "electron_density_of_states_mass_mₑ": 0.47, "effective_density_of_conduction_states_at_300_K_per_cm3": 8.1e+18, "conduction_bottom_at": "Γ", "distance_to_the_next_conduction_band_eV": 0.55, "hole_mass_mₑ": 0.61, "hole_masses_by_direction_mₑ": {"along a": 0.4, "along c": 0.78, "along b": 0.84}, "hole_density_of_states_mass_mₑ": 0.6, "effective_density_of_valence_states_at_300_K_per_cm3": 1.2e+19, "valence_top_at": "Γ", "distance_to_the_next_valence_band_eV": 0.32}, "structure": {"cell": {"a": 7.918, "b": 3.726, "c": 13.944}, "sites": [["Y", "4c", 0.1337, 0.25, 0.2024], ["Sc", "4c", 0.3067, 0.25, 0.9616], ["S", "4c", 0.0102, 0.25, 0.3909], ["S", "4c", 0.157, 0.25, 0.795], ["S", "4c", 0.3437, 0.25, 0.5552]], "relaxed_in": "r²SCAN", "starting_structure": "a calculated one from the Alexandria database"}, "ground_state": {"method": "r²SCAN", "program": "dft", "energy_above_hull_meV_per_atom": 59, "magnetic_order": "none"}, "notes_on_the_results": {"notes": ["The gap of these bands, 0.62 eV, is well under HSE06's with spin–orbit coupling, 1.12, so their edges may be other states than the real ones, or have other shapes.", "The remaining notes are on the crystal's structure and ground state.", "Another structure of this formula, one from our own calculations in space group Cmcm, lies 50 meV per atom below the crystal.", "At its size, the gap in r²SCAN is typically 20 to 40% too narrow, by our tests, and can be under half the real one."], "on_the_method": {"known_error": "These bands' gap is far from HSE06's, which our tests don't cover, and a light band's mass can then be off by a factor of two or more."}}, "run_times": {"this_property": ["r²SCAN single point with band energies, 6 runs (20 atoms, 60 k-points): from 13 s (bands at 38 k-points) to 27 s (bands at 320 k-points) on 16 vCPUs (AMD EPYC), summing to 1.9 min.", "BoltzTraP2, band interpolation and Boltzmann transport (20 atoms, 4 bands, 338 irreducible k-points): 10 s on 4 vCPUs (AMD EPYC).", "Together these used 30 vCPU-minutes."]}}